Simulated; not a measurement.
{"formula": "Sr2MnPt3Si4", "space_group": "P-4m2", "property": "magnetic ground state among collinear orders", "method": {"name": "r²SCAN", "program": "dft", "known_error": "On metals of V to Ni other than oxides and halides in our tests, it told rightly whether a magnet has a net moment or is an antiferromagnet in 82 of 96, made strong magnets' net moments 14% too large on average, and gave moments to 13 of 22 that have no magnetic order. Its competing phases and elements may have used any of our builds. Put on one zero, their energies agreed within 0.13 meV per atom in nine of ten, but about one magnetic run in fifty ended in another state."}, "notes": ["The moments are spins alone, and a site's is that within a sphere whose radius is about 0.4 of its atom's shortest bond.", "A label such as Si3 counts that element's sites, in the structure's order.", "The values with spin–orbit coupling rest on a further run, with no atom moved and the spins started along c. All the others leave it out.", "The polarisation is averaged over about 0.1 eV.", "Moments that are too large can reverse the polarisation's sign, as they do in iron.", "In our tests r²SCAN made most magnetic metals' net moments too large, a few by over half. A weak moment can be several times too large, and even a large one may not be real."], "caution": "Some of these results are doubtful; see the notes after them.", "values": {"magnetic_order": "ferromagnetic", "kind_of_order_is_decided_in_this_method": true, "net_moment_μB_per_formula_unit": 3.49, "magnetisation_T": 0.22, "site_moments_μB": {"Mn": 3.59, "Si3": -0.11}, "spin_polarisation_at_fermi_level_percent": 6, "with_spin_orbit": {"sizes_of_spin_moments_μB": {"Mn": 3.59}, "net_spin_moment_μB_per_formula_unit": 3.4}, "without_it_on_the_same_k_points": {"sizes_of_spin_moments_μB": {"Mn": 3.58}, "net_spin_moment_μB_per_formula_unit": 3.36}, "list_of_orders": [{"order": "spins opposed in none of the Mn–Mn pairs at 4.26 Å and all at 10.16 Å", "energy_meV_per_magnetic_atom": -1.3}, {"order": "parallel spins", "energy_meV_per_magnetic_atom": 0}, {"order": "spins opposed in none of the Mn–Mn pairs at 4.26 Å and half at 10.16 Å", "energy_meV_per_magnetic_atom": 1.1}, {"order": "spins opposed in 1/4 of the Mn–Mn pairs at 4.26 Å and none at 10.16 Å", "energy_meV_per_magnetic_atom": 15.6}, {"order": "spins opposed in all of the Mn–Mn pairs at 4.26 Å and none at 10.16 Å", "energy_meV_per_magnetic_atom": 99}]}, "structure": {"cell": {"a": 4.262, "c": 10.157}, "sites": [["Sr", "2g", 0, 0.5, 0.2536], ["Mn", "1a", 0, 0, 0], ["Pt", "1b", 0.5, 0.5, 0], ["Pt", "2g", 0, 0.5, 0.619], ["Si", "1c", 0.5, 0.5, 0.5], ["Si", "1d", 0, 0, 0.5], ["Si", "2g", 0, 0.5, 0.8695]], "relaxed_in": "r²SCAN", "starting_structure": "a calculated one from the Alexandria database"}, "ground_state": {"method": "r²SCAN", "program": "dft", "energy_above_hull_meV_per_atom": 36}, "notes_on_the_results": {"notes": ["By their coarse meshes of k-points, the list's energies can be several meV off.", "This is the lowest state found from eight collinear starts. The list's distances and energies, per Mn, are from rougher runs with fewer k-points, on the structure relaxed from parallel spins. With the full k-points, and relaxed only where that promised a gain, the best other state lies 7.2 meV per Mn higher. The list leaves out further states, from +23 up."]}}